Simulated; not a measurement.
{"formula": "VCr3Mn4", "space_group": "Pmmm", "property": "magnetocrystalline anisotropy and orbital moments", "method": {"name": "r²SCAN with spin–orbit coupling, in the projected form, by second variation, summed by tetrahedra", "program": "dft", "known_error": "On 20 ferromagnetic metals in our tests, given their measured structures and orders, it had the measured easy direction for 16 and the anisotropy constant within a factor of two for 10, but another order can reverse its sign. r²SCAN has no unique form for spins that can tilt. On 60 random magnets with small cells, in the DFT code but with smearing, older PAW data and coarser k-meshes, the spin–orbit part in its multicollinear form, which we trust less, differed from the projected form's by a median of 21%, and had the other sign for 6. In the projected form, second variation came within 10% of self-consistent runs for 56 of the 58 of those that had both."}, "notes": ["The anisotropy is for 0 K, and includes the dipolar energy. We haven't tested the orbital moments against measurements.", "The remaining notes are on the crystal's structure and ground state.", "r²SCAN can give a metal moments that are too large, or that the real one lacks, and can choose the wrong order.", "r²SCAN's large moments on Cr or Mn made several metals' volumes over 5% too large in our tests."], "caution": "Some of these results are doubtful; see the notes after them.", "values": {"anisotropy_constant_MJ_per_m3": 0.0009, "anisotropy_energy_meV_per_magnetic_atom": 0.0001, "easy_axis": "c", "hard_axis": "a", "direction_is_clear_of_the_k_point_error": false, "spin_magnetisation_T": 0.28, "orbital_moments_μB": {"spins along c": {"V": -0.022, "Cr1": -0.015, "Cr2": -0.015, "Mn1": 0.009, "Mn2": 0.007, "Mn3": 0.006}, "spins along b": {"V": -0.022, "Cr1": -0.014, "Cr2": -0.015, "Mn1": 0.006, "Mn2": 0.007, "Mn3": 0.008}}}, "structure": {"cell": {"a": 3.05, "b": 4.277, "c": 8.555}, "sites": [["V", "1a", 0, 0, 0], ["Cr", "1c", 0, 0, 0.5], ["Cr", "2r", 0, 0.5, 0.2522], ["Mn", "1f", 0.5, 0.5, 0], ["Mn", "1h", 0.5, 0.5, 0.5], ["Mn", "2s", 0.5, 0, 0.2469]], "relaxed_in": "r²SCAN", "starting_structure": "a calculated one from the Alexandria database"}, "ground_state": {"method": "r²SCAN", "program": "dft", "energy_above_hull_meV_per_atom": 0, "magnetic_order": "ferrimagnetic"}, "notes_on_the_results": {"notes": ["In the calculated order, spins are opposed in all of the Mn3–V pairs at 2.60 Å and in all of the Cr2–Mn2 pairs at 2.61 Å. An element's sites are numbered as they come in the structure. The real crystal's pattern can be another.", "Spin–orbit coupling is added to the collinear state by second variation. In r²SCAN the spin moments within atomic spheres are V −2.06, Cr1 −2.91, Cr2 −2.87, Mn1 3.45, Mn2 3.66, Mn3 3.54 μB. The magnetic atoms are taken to be those of V, Cr1, Cr2, Mn1, Mn2 and Mn3.", "The easiest direction comes out as c. Spins along b cost 0.0001 meV per magnetic atom more, and along a, the hardest, 0.0011. The barrier between the first two is K = 0.0009 MJ/m³, to within about 0.0107 from the k-points and how they are summed. K is too near its error, so which direction is easier isn't settled.", "In meV per magnetic atom, the energy along b less that along c is made of +0.0006 from spin–orbit coupling in second variation with smearing, −0.0006 from removing the smearing and +0.0001 from the dipolar fields between the atoms (without a sample's shape). Half the change in each element's spin–orbit energy is V +0.0001, Cr +0.0003, Mn +0.0002. That splits what two elements cause together equally between them, and would add up to the first part if second order were exact. The shares leave out what removing the smearing adds, so they are at best a rough guide to which element causes the anisotropy.", "Orbital moments are means over a site's atoms, projected on orthogonalised (Löwdin) atomic orbitals, in second variation, and positive where parallel to the atom's spin.", "The anisotropy field 2|K|/M would be 0.0083 T and the hardness 0.12, but no field, magnetic hardness or energy product is given as a value, since K's sign isn't settled.", "The dipolar part is summed over the spin density of the run without spin–orbit coupling. It leaves out each atom's field on itself, taking an atom to be all the points that lie nearest to it. With touching spheres as the atoms, it would be +0.0000 meV per magnetic atom, in place of +0.0001.", "In its projected form, r²SCAN sees the spin density only along the direction that is being tested, so a tilt of the spins away from that direction has no exchange field.", "The finest k-mesh has 3,920 points. The directions' energies are summed on it by tetrahedra, which have no smearing but converge more slowly with the k-mesh. The density, the spin and orbital moments and the elements' shares have a Gaussian smearing of 0.1 eV. The PAW data and the cutoff, of 528 eV, are the defaults of the DFT code."]}, "run_times": {"this_property": ["r²SCAN single point (8 atoms, 490 k-points, spin-polarised): 30 s on 4 vCPUs (Intel Xeon).", "NumPy and SciPy, dipolar sum over the spin density: 4 s on 4 vCPUs (Intel Xeon).", "r²SCAN single point with force-theorem magnetic anisotropy, continued from the converged state (8 atoms, 490 k-points, 3,920-point k-mesh for the non-self-consistent bands, spin-polarised): 5.4 min on 4 vCPUs (Intel Xeon).", "Together these used 24 vCPU-minutes."]}}